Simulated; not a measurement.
{"formula": "CaSc4Zn5", "space_group": "P4/mmm", "property": "optical response and colour of a metal", "method": {"name": "r²SCAN", "program": "dft", "known_error": "In our tests on 21 metals, its reflectance near 633 nm missed the measured one by 4 percentage points in the median, but by 19 to 28 in copper, TiN and AuAl₂, and in an earlier test by 38 in VN."}, "notes": ["The spectrum is that of independent particles, without local fields or spin–orbit coupling. The free electrons' damping isn't calculated, but taken as 0.1 eV. The transitions between bands are smeared by 0.1 eV, and their lifetimes, which would smooth peaks and dips, are left out.", "A reflectance is a flat surface's at normal incidence, and the colour is that of its mirror reflection in daylight. They and ε are means over polarisations. The film is free-standing and has that mean ε, and the sunlight is AM1.5G. The sphere is far smaller than the wavelength, and a value for a range is a mean over photon energy.", "The lowest plasmon is taken as the first energy at which ε₁ rises through zero with an ε₂ under 2, or under 5 if that zero is sharp. The strongest peak of energy loss can lie far higher. Over 8 eV ε₁ often grazes zero, so the plasmon can be many eV wide, and another zero could have counted. Its energy hasn't been tested against measurement."], "structure": {"cell": {"a": 3.389, "c": 16.94}, "sites": [["Ca", "1a", 0, 0, 0], ["Sc", "2g", 0, 0, 0.2101], ["Sc", "2g", 0, 0, 0.4035], ["Zn", "1d", 0.5, 0.5, 0.5], ["Zn", "2h", 0.5, 0.5, 0.1207], ["Zn", "2h", 0.5, 0.5, 0.306]], "relaxed_in": "r²SCAN", "starting_structure": "a calculated one, made by putting other elements into a structure from the Materials Project or the Crystallography Open Database and relaxing it with the learned potential PET-OMat"}, "values": {"unscreened_plasma_energy_of_free_electrons_eV": 3.94, "least_unscreened_plasma_energy_over_polarisations_eV": 2.71, "polarisation_of_plasmon_and_onset": "across c", "lowest_plasmon_eV": 12.86, "interband_onset_eV": null, "reflectance_percent": {"450 nm": 46, "550 nm": 48, "633 nm": 49, "650 nm": 49}, "permittivity_at_633_nm": {"ε1": 0.68, "ε2": 15}, "interband_ε2": {"0.5 eV": 37, "0.75 eV": 19, "1 eV": 14, "1.25 eV": 15, "1.5 eV": 19, "2 eV": 15, "3 eV": 11, "5 eV": 6.2}, "colour_CIELAB": {"L*": 75, "a*": 0, "b*": 2, "C*": 2}, "sunlight_absorbed_by_an_opaque_piece_percent": 46, "daylight_through_a_10_nm_film_percent": 31, "width_of_hyperbolic_range_eV": 0.0, "absorption_of_a_small_sphere_in_water_um2_per_um3": {"400 to 700 nm": 19, "700 to 1350 nm": 8.1}, "mean_interband_ε2_from_800_to_2500_nm": 18}, "ground_state": {"method": "r²SCAN", "program": "dft", "energy_above_hull_meV_per_atom": 11, "magnetic_order": "none"}, "notes_on_the_results": {"notes": ["The free electrons' plasma energy is 3.94 eV (4.4 across c and 2.7 along c). The plasmon is given for light polarised across c, where the crystal conducts best. That polarisation's ε₁ first rises through zero at 1.17 eV, but with an ε₂ of 12 that is too damped to count as a plasmon. The lowest zero that is sharp, or has little loss, is the plasmon at 12.86 eV.", "Up to 8 eV, the mean ε₂ of the transitions between bands has local peaks of 19 at 1.5 eV and 9.3 at 6.0 eV. For light polarised across c, the ε₂ of the transitions between bands is already over 1 at 0.3 eV, the lowest energy that is looked at, so no onset is given. A clear window, in which it stays under 1 just above the plasmon, is looked for only where the plasmon lies under 5 eV.", "At 633 nm, by axis, ε is 1.4 + 16i across c and −0.82 + 15i along c. Depending on the polarisation, it reflects 48% across c and 50% along c, a contrast of 2 points.", "The absorption of a small sphere of it in water has no strong, clear peak between 0.5 and 5 eV, but rises to 72 μm² per μm³ by 5 eV. The sphere's plasmon needs ε₁ near −3.5 and a small ε₂.", "From 1.17 eV to 2.33 eV, ε₁ is negative for one polarisation and positive for another, and that is the widest of several such stretches. But to count as hyperbolic it has to be larger in size than ε₂ in both, and no such range is 0.05 eV wide. Within that stretch it comes nearest at 1.47 eV, where ε is 2.1 + 20i across c and −1.8 + 19i along c."]}, "run_times": {"this_property": ["r²SCAN single point with independent-particle optics (10 atoms, 324 k-points, 162-point k-mesh for the optics, 142 bands, k·p interpolation between the k-points): 92 s on 4 vCPUs (AMD EPYC)."]}}